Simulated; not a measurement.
{"formula": "Sc2Cu4Zn5", "space_group": "Fmmm", "property": "plasma frequency and Fermi velocity", "method": {"name": "r²SCAN", "program": "The DFT code and BoltzTraP2 26.3.1", "known_error": "In our tests on 28 metals, its plasma frequencies missed the measured ones by 13% in the median and were mostly too high, most of all in the magnets Fe and FeSn, at 1.7 and 2.6 times the measured."}, "notes": ["BoltzTraP2 interpolated the bands from 560 irreducible k-points. The sums over the Fermi surface are at 300 K, without spin–orbit coupling. The plasma frequency is Drude's, unscreened. All electrons are taken to have one mean free path λ, which isn't calculated. Correlations that make electrons heavier are left out."], "structure": {"cell": {"a": 5.013, "b": 8.299, "c": 16.14}, "sites": [["Sc", "8i", 0, 0, 0.3758], ["Cu", "16m", 0, 0.1589, 0.1294], ["Zn", "4a", 0, 0, 0], ["Zn", "8e", 0.25, 0.25, 0], ["Zn", "8f", 0.25, 0.25, 0.25]], "relaxed_in": "r²SCAN", "starting_structure": "a calculated one from the Alexandria database"}, "values": {"plasma_frequency_eV": 3.34, "rms_fermi_velocity_1e5_m_per_s": 4.37, "resistivity_times_mean_free_path_1e-16_ohm_m2": 20.6, "lowest_plasma_frequency_eV": 3.03, "highest_plasma_frequency_eV": 3.61, "resistivity_times_mean_free_path_along_best_axis_1e-16_ohm_m2": 17.6, "resistivity_times_mean_free_path_along_worst_axis_1e-16_ohm_m2": 25.8}, "ground_state": {"method": "r²SCAN", "program": "dft", "energy_above_hull_meV_per_atom": 66, "magnetic_order": "none"}, "notes_on_the_results": {"notes": ["The plasma frequency is 3.61 eV along b, 3.35 along a and 3.03 along c, with a root mean square of 3.34. On their own k-mesh, these sums have 0.34 states per eV and atom at the Fermi level.", "The resistivity times λ is 17.6 × 10⁻¹⁶ Ω m² along b, 20.1 along a and 25.8 along c, with a harmonic mean of 20.6."]}, "run_times": {"this_property": ["r²SCAN single point with band energies, 5 runs (11 atoms, 256 k-points): from 8 s (bands at 88 k-points) to 21 s (bands at 560 k-points) on 16 vCPUs (AMD EPYC), summing to 67 s.", "BoltzTraP2, band interpolation and Boltzmann transport, 3 runs (11 atoms, 6 bands): from 5 s (88 irreducible k-points) to 8 s (560 irreducible k-points) on 4 vCPUs (Intel Xeon), summing to 21 s.", "Together these used 19 vCPU-minutes."]}}